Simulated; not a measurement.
{"formula": "K3Sr2PaTe6", "space_group": "C2/m", "property": "refractive index and optical absorption", "method": {"name": "r²SCAN+rVV10 by independent particles, moved to HSE06's gap, without excitons, local fields, phonons or spin–orbit coupling", "program": "dft", "known_error": "In our tests on 54 crystals with direct gaps over 1.2 eV, it missed the refractive index measured below the gap by 3% on average, while Abbe numbers were about a quarter too high, and absorption near the edge was often only half the measured."}, "notes": ["If p, d or f levels of Pa and Te form a band edge, spin–orbit coupling mixes them, which can brighten a weak or forbidden transition, though not one that parity forbids, and can shrink the spread between polarisations. r²SCAN+rVV10 misplaces the f levels of Pa, so the transitions from or to them are unreliable.", "The onsets share the error of HSE06's gap. In our three tests on gaps that end in an empty f level, HSE06 without spin–orbit coupling lay 0 to 1.1 eV above the measured optical gap.", "Coordinates of k are in the reciprocal axes of the conventional cell.", "The remaining notes are on the crystal's structure and ground state.", "Few compounds of Pa have been made, so a missing competing phase is likelier than usual.", "The gap in r²SCAN+rVV10 is typically 20 to 30% too narrow, by our tests.", "With spin–orbit coupling a gap in r²SCAN+rVV10 is usually too narrow, so it needn't be nearer the real one than the gap without."], "caution": "Some of these results are doubtful; see the notes after them.", "values": {"refractive_index_at_long_wavelengths": 2.33, "electronic_permittivity": 5.41, "refractive_index_at_589_nm": 2.6, "refractive_index_at_589_nm_by_polarisation": {"nearly perpendicular to the ab plane": 2.5, "along b": 2.64, "at 3° from a": 2.64}, "birefringence_at_long_wavelengths": 0.081, "birefringence_at_589_nm": 0.144, "abbe_number": null, "onset_of_direct_absorption_at_1_per_μm_eV": 2.55, "onset_above_band_gap_eV": 0.2, "onset_of_direct_absorption_at_10_per_μm_eV": 2.62, "direct_absorption_at_589_nm_per_μm": 0, "efficiency_of_an_ideal_solar_cell_0.5_μm_thick_by_direct_absorption_percent": 13.0}, "structure": {"cell": {"a": 8.086, "b": 13.989, "c": 8.477, "beta": 108.59}, "sites": [["K", "2a", 0, 0, 0], ["K", "4g", 0, 0.3254, 0], ["Sr", "4h", 0, 0.1656, 0.5], ["Pa", "2d", 0, 0.5, 0.5], ["Te", "4i", 0.2688, 0, 0.7195], ["Te", "8j", 0.2259, 0.3463, 0.7176]], "relaxed_in": "r²SCAN+rVV10", "starting_structure": "a calculated one from the Alexandria database"}, "ground_state": {"method": "r²SCAN+rVV10", "program": "dft", "energy_above_hull_meV_per_atom": 0, "magnetic_order": "none"}, "notes_on_the_results": {"notes": ["Every transition is moved up by 0.86 eV, which makes the least direct gap 2.35 eV, as in HSE06. That is also its band gap.", "The transition across r²SCAN+rVV10's least direct gap, at the zone-boundary point k = (0, 1, 0.5), is weak: its Kane energy 2|p|²/m is 0.02 eV, as a mean over polarisations. The first transition at that point whose mean Kane energy is 1 eV or more lies 1.93 eV higher.", "Some polarisation reaches 1 per μm at 2.38 eV, and at 2.58 eV all of them do, a spread of 0.20 eV. The first polarisation lies nearly perpendicular to the bc plane and the last nearly perpendicular to the ab plane, 82° apart. In between, the strongest absorption falls back to 0.81 per μm, at 2.49 eV.", "Up to 9 eV, the mean ε₂, smoothed by 0.1 eV, has peaks of 5.3 at 3.0 eV, 7.6 at 4.4 eV and 7.5 at 7.1 eV.", "The mean index rises by 0.5312 from 656 to 486 nm, for an Abbe number of 3.0, which doesn't count, since the crystal absorbs at or near those wavelengths.", "Sunlight (AM1.5G) offers 8.2 mA/cm² above the band gap of 2.35 eV, of which a film 500 nm thick on a mirror, with no reflection at its front, absorbs 6.9. With only the radiative loss of a perfect absorber with that gap, a film's efficiency would be 13.0%.", "Spin–orbit coupling, which is left out, narrows the least direct gap by 0.21 eV, and may move the onsets by as much. A solar cell's efficiency could be far from this one."]}, "run_times": {"this_property": ["HSE06 single point with band energies (12 atoms, 36 k-points, bands at 5 k-points): 2.6 min on 32 vCPUs (Intel Xeon).", "r²SCAN+rVV10 single point with independent-particle optics (12 atoms, 36 k-points, 177 bands, k·p interpolation between the k-points): 2.3 min on 4 vCPUs (Intel Xeon).", "r²SCAN+rVV10 single point with independent-particle optics (12 atoms, 36 k-points, 1 k-point for the optics, 44 empty bands): 57 s on 4 vCPUs (AMD EPYC).", "Together these used 96 vCPU-minutes."]}}